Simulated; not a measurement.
{"formula": "BaNpVO6", "space_group": "P312", "property": "relaxed structure and formation energy", "method": {"name": "r²SCAN+U (U = 1 eV on Np and 1 eV on V)", "program": "dft", "known_error": "On 18 oxides and halides of Np and Pu in our tests, each left out of the fit of its elements' energies, it missed measured formation enthalpies by 0.04 eV per atom on average, but, partly against estimated enthalpies, it put some halides 0.05 to 0.27 too low."}, "notes": ["A learned potential took the relaxation's first steps, and DFT finished it. No distortion of lower symmetry was looked for, except any that an order of spins or orbitals brings, so the crystal may be unstable against one.", "The values with spin–orbit coupling rest on a further run, with no atom moved and the spins started along c. All the others leave it out.", "The hull is built from a list of measured and predicted phases of these elements, in the same method. Most of those were relaxed by a learned potential and then loosely by DFT, which in a few left the potential's cell as it was.", "The energies of the metals with a U, and of O₂, F₂ and Cl₂, each have a shift that is fitted to measured formation enthalpies.", "The formation energy is relative to bcc Ba, Np's fitted energy, V's fitted energy and O₂'s fitted energy.", "Our list of phases has no other structure of this formula, so none was compared.", "The moments on neptunium are the spins alone, without the orbital moment, which opposes the spin and is usually as large or larger. The real moments on neptunium, and their order, may be quite different, or they may vanish.", "Neptunium has no stable isotope, so this crystal is radioactive.", "The formation energy isn't corrected for spin–orbit coupling.", "In our tests on oxides, the gap in r²SCAN with a U missed measured ones by 0.5 eV on average, and was about as often too wide as too narrow.", "r²SCAN+U can choose the wrong magnetic order, or give one to a crystal that really has none."], "caution": "Some of these results are doubtful; see the notes after them.", "values": {"formation_energy_eV_per_atom": -2.92, "energy_above_hull_meV_per_atom": 144, "band_gap_eV": 0.96, "gap_is_direct": false, "least_direct_gap_eV": 1.19, "density_g_per_cm3": 6.06, "volume_Å3_per_atom": 15.87, "magnetic_order": "ferromagnetic", "kind_of_order_is_decided_in_this_method": false, "net_moment_μB_per_formula_unit": 2.0, "band_gap_with_spin_orbit_eV": 0.96, "dimensions_of_bonding": 3, "is_polar": false, "nearest_neighbours_Å": {"V–O": 1.94, "Np–O": 2.06, "Ba–O": 2.7}, "neighbours": {"Ba": "6 O at 2.70 Å [BaO₆ octahedron, angles 82 to 100°]", "Np": "6 O at 2.06 Å [NpO₆ octahedron, angles 75 to 97°]", "V": "6 O at 1.94 Å [VO₆ octahedron, angles 81 to 96°]", "O": "1 V at 1.94 Å, 1 Np at 2.06 Å and 1 Ba at 2.70 Å"}, "shortest_distances_of_other_pairs_Å": {"Np–V": 3.1}, "lowest_mixture_of_other_formulas": [{"formula": "Ba2V2O7", "space_group": "P-1", "share_of_atoms": 0.611, "formation_energy_eV_per_atom": -2.956, "structure_is_from": "the Materials Project"}, {"formula": "Np2O5", "space_group": "C2/c", "share_of_atoms": 0.389, "formation_energy_eV_per_atom": -3.232, "structure_is_from": "the Materials Project"}], "energy_above_that_mixture_meV_per_atom": 144}, "structure": {"cell": {"a": 5.378, "c": 5.703}, "sites": [["Ba", "1a", 0, 0, 0], ["Np", "1d", "1/3", "2/3", 0.5], ["V", "1f", "2/3", "1/3", 0.5], ["O", "6l", 0.3892, 0.0176, 0.3098]], "relaxed_in": "r²SCAN+U (U = 1 eV on Np and 1 eV on V)", "before_relaxation": {"source": "a calculated one from the Alexandria database", "space_group": "P312", "cell": {"a": 5.441, "c": 5.766}, "sites": [["Ba", "1a", 0, 0, 0], ["Np", "1d", "1/3", "2/3", 0.5], ["V", "1f", "2/3", "1/3", 0.5], ["O", "6l", 0.3859, 0.0136, 0.3105]]}}, "notes_on_the_results": {"notes": ["Through its 6 O, Ba shares corners with 6 Np and 6 V. Through its 6 O, Np shares edges with 3 V, and corners with 6 Ba. Through its 6 O, V shares edges with 3 Np, and corners with 6 Ba.", "The magnetic order is undecided, since the lowest states are too close to rank with confidence.", "The gap depends on the order: in r²SCAN+U and on the same k-points, another state, with opposed spins and no net moment, has a gap that is 0.09 eV wider.", "Occupations of the f and d shells' natural orbitals, out of 1 for each spin, with U = 1 eV on Np and 1 eV on V: Np, majority 1.00, 0.41 × 2, 0.39, 0.13 × 3 and minority 0.28, 0.23 × 2, 0.11 × 3, 0.02; V, majority 0.91, 0.34 × 2, 0.22 × 2 and minority 0.31 × 2, 0.18 × 2, 0.12. These 5f orbitals are found without spin–orbit coupling, which would mix them, so the real states are combinations of them.", "The electrons with a U may settle in several states, and this is the lowest that a search found in this cell.", "The band gap is indirect, from A to a point near k = (0.67, −0.33, 0.23). Both edges of the gap belong to the majority spin. The least direct gap within one spin lies at a point near k = (0.66, −0.33, 0.49). Here k is in the reciprocal axes of the conventional cell."]}, "run_times": {"relaxation_and_ground_state": ["The learned potential PET-OMat, first guess at the structure, which DFT may not use (9 atoms): 11 s on 4 vCPUs (AMD EPYC).", "r²SCAN+U single point, 15 runs: from 13 s (9 atoms, 150 k-points, light settings) to 93 s (9 atoms, 384 k-points, spin-polarised) on 4 vCPUs (Intel Xeon), summing to 8.2 min.", "r²SCAN+U single point, 7 runs (spin-polarised): from 14 s (9 atoms, 81 k-points) to 41 s (18 atoms, 96 k-points, light settings) on 16 vCPUs, summing to 3.5 min.", "r²SCAN+U search for the lowest filling of the orbitals, 2 runs (9 atoms, 3×3×3 k-mesh, spin-polarised, light settings): 14 to 90 s each on 4 vCPUs (Intel Xeon).", "r²SCAN+U relaxation, 2 runs (9 atoms): 98 s (150 k-points, 8 steps) and 1.9 min (81 k-points, spin-polarised, 6 steps) on 4 vCPUs (Intel Xeon).", "r²SCAN+U relaxation (9 atoms, 150 k-points, spin-polarised, 2 steps): 20 s on 16 vCPUs (Intel Xeon).", "r²SCAN+U single point with band energies (9 atoms, 392 k-points, bands at 118 k-points, spin-polarised): 36 s on 16 vCPUs (Intel Xeon).", "r²SCAN+U single point with band energies, 3 runs (9 atoms, spin-polarised): from 43 s (96 k-points, bands at 17 k-points) to 98 s (392 k-points, bands at 27 k-points) on 4 vCPUs (Intel Xeon), summing to 3.5 min.", "r²SCAN+U+SOC single point with band energies (9 atoms, 96 k-points, bands at 17 k-points): 55 s on 16 vCPUs (Intel Xeon).", "Together these used 2.6 vCPU-hours."]}}